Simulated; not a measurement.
{"formula": "BaCu2Te2", "space_group": "Pnma", "property": "orbital make-up of the electronic states", "method": {"name": "r²SCAN+rVV10, with Löwdin's projections of the states", "program": "our DFT code", "known_error": "In our tests on 61 crystals, our DFT code and VASP agreed within 0.05 eV on a centre and 1 point on a share nine times in ten, but another choice of orbitals often changes a share by 10 to 60% of itself, and typically moves a centre by 0.1 eV, or by 0.3 for an early metal's d and 0.7 for a metal's p."}, "notes": ["Our DFT code projects the states on free atoms' orbitals, made orthogonal by Löwdin's method, and our own script averages over energy, so counts and shares are approximate.", "A shell's centre is the mean energy of the middle 80% of its filled states, over all its element's atoms, and its marks are the means around their 10% and 90% points. Its count includes its share of the bonds, so a formally empty shell has one too.", "Energies are from the valence-band top, and states are counted down to −12 eV, or −17 for Ba 5p, Te 5s and Te 5p. A shell may have gaps between its marks, so its centre is a mean and needn't be a level. Weight in a distant band can pull a mark far out, and the centre too.", "The shares of the highest filled and the lowest empty state are means over any states that are degenerate with them. Those within 0.3 eV can differ, since a flatter band nearby can outweigh that state.", "The rest of the states lies in shells that aren't named, such as most elements' outer s, or in no orbital, as between the atoms. Most metals' empty p shells aren't projected on, so their neighbours' counts and shares take in part of that weight.", "The empty d shell of Ba is projected on for the shares, and not for the counts.", "The d shell of Ba is wide enough to take in part of the neighbours' states, so its weight in the filled states can be too high.", "These states are calculated without spin–orbit coupling, which would split Ba 5p and Te 5p.", "The remaining notes are on the crystal's structure and ground state.", "r²SCAN+rVV10 puts Cu's and Ag's filled d levels too high, so such a compound's gap is typically 0.6 to 1.1 eV too narrow, and can close.", "With spin–orbit coupling a gap in r²SCAN+rVV10 is usually too narrow, so it needn't be nearer the real one than the gap without."], "caution": "The crystal's structure or ground state is in some doubt; see the notes after the results.", "values": {"filled_shells": {"Ba 5p": {"electrons_per_atom": 6.0, "centre_eV": -14.05, "lower_mark_eV": -14.3, "upper_mark_eV": -13.1}, "Cu 3d": {"electrons_per_atom": 9.9, "centre_eV": -2.71, "lower_mark_eV": -3.9, "upper_mark_eV": -1.7}, "Te 5s": {"electrons_per_atom": 1.8, "centre_eV": -11.78, "lower_mark_eV": -12.9, "upper_mark_eV": -9.2}, "Te 5p": {"electrons_per_atom": 5.1, "centre_eV": -3.45, "lower_mark_eV": -5.5, "upper_mark_eV": -1.0}}, "shares_within_0.3_eV_of_the_valence_band_top_percent": {"Te 5p": 60, "Cu 3d": 31, "Ba 5d": 5, "Te 5s": 1, "the rest": 3}, "shares_within_0.3_eV_of_the_conduction_band_bottom_percent": {"Ba 5d": 64, "Te 5p": 9, "Cu 3d": 5, "Te 5s": 3, "the rest": 20}, "shares_of_the_highest_filled_state_percent": {"Te 5p": 65, "Cu 3d": 32, "Ba 5d": 1, "the rest": 1}, "shares_of_the_lowest_empty_state_percent": {"Ba 5d": 64, "Te 5p": 9, "Cu 3d": 8, "Te 5s": 1, "the rest": 18}}, "structure": {"cell": {"a": 10.025, "b": 4.42, "c": 11.434}, "sites": [["Ba", "4c", 0.242, 0.25, 0.1772], ["Cu", "4c", 0.0542, 0.25, 0.887], ["Cu", "4c", 0.0749, 0.25, 0.4558], ["Te", "4c", 0.3401, 0.25, 0.4613], ["Te", "4c", 0.4765, 0.25, 0.8307]], "relaxed_in": "r²SCAN+rVV10", "starting_structure": "a calculated one from the Materials Project"}, "ground_state": {"method": "r²SCAN+rVV10", "program": "our DFT code", "energy_above_hull_meV_per_atom": 16, "magnetic_order": "none"}, "notes_on_the_results": {"notes": ["The highest energy at which Ba 5p holds most of the states is −13.81 eV, and the next band begins 0.95 eV above that.", "The remaining notes are on the crystal's structure and ground state.", "Learned potentials relaxed some other structures of this formula and put them higher, and DFT didn't calculate them, so one may still be lower.", "The ground state's band edges weren't searched for again with spin–orbit coupling, so its gap with that may be too wide."]}, "run_times": {"this_property": ["Our DFT code, r²SCAN+rVV10 single point with density of states, 2 runs (20 atoms, 63 k-points, 390-point k-mesh for the density of states): 73 s to 1.8 min each on 16 vCPUs (Intel Xeon).", "Of these, the runs added for the analysis of the shells (methods run: r²SCAN+rVV10) used 28 vCPU-minutes.", "Of these, the runs added for the analysis of the band edges (methods run: r²SCAN+rVV10) used 19 vCPU-minutes.", "A calculation may also rest on runs that weren't added for it."]}}